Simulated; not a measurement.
{"material": "Ruddlesden–Popper Sr₃Ti₂O₇, as a (001) film at −2% biaxial strain", "wanted": "its permittivity, soft modes and gap, as a capacitor's dielectric", "series": ["Ruddlesden–Popper Sr₃Ti₂O₇, as a (001) film under biaxial strain: the strain changes", "Ruddlesden–Popper Srₙ₊₁TiₙO₃ₙ₊₁, as a (001) film at −2% biaxial strain: n changes", "Ruddlesden–Popper A₃Ti₂O₇, as a (001) film at −2% biaxial strain: A changes", "Ruddlesden–Popper Sr₃M₂O₇, as a (001) film at −2% biaxial strain: M changes"], "method": "Plane-wave PAW DFT in VASP 6.6.1 (a patched build, r10), at 0 K and without spin, in a neutral periodic cell, Sr₆Ti₄O₁₄. It has a cutoff of 600 eV, mostly the GW potentials, a correction for Pulay stress, and 16 k-points, moved a quarter of a step off Γ. The learned potential PET-MAD searched for distortions from 33 shaken starts, and PBEsol relaxed its lowest minimum. Each functional relaxed the atoms and the lattice itself, and went on downhill wherever a vibration at Γ was unstable, alone or with a strain, whose stiffness was taken from the learned potential. So only distortions with this cell's period were tried. The film is a bulk cell with no surfaces, which can stretch and shear out of its plane. Its strain is counted from the stress-free cell's lattice in the same functional, made tetragonal at its own volume, and is positive in tension. Force constants are by central differences: along all 69 directions in PBEsol, and along the soft and polar ones (14 in r²SCAN+rVV10 and 14 in the LDA) in the others, with PBEsol's between the rest. Optical permittivities and Born charges are by perturbation theory, which VASP doesn't have for meta-GGAs. So each permittivity that is labelled r²SCAN+rVV10 has that functional's structure and forces, but PBEsol's optical part and Born charges on that structure. For fields of 1 MV/cm, the atoms are relaxed at fixed strain under the field's forces on their zero-field Born charges, with the symmetry that the field leaves. Gaps are on a finer mesh through Γ. A hybrid's is for the r²SCAN+rVV10 structure, as PBEsol's gap there plus the hybrid's change from it on a coarse mesh. The dielectric-dependent hybrid is PBE0 with its share of exact exchange set to 1 over PBEsol's mean optical permittivity there.", "definitions": "Permittivities are relative and at fixed strain, for one domain with classical ions at 0 K, and have no part from moving walls, hopping defects or carriers. a, b and c are the conventional axes of the ideal Ruddlesden–Popper structure, as this cell deforms them. Where it shears them, values along a, b and c are along the three perpendicular directions that lie nearest to them. A mean is a third of the trace. A numerical range is for every force constant being 0.1 eV/Å² stiffer or softer, and a permittivity is given as over a value where a direction that carries a dipole is too flat to resolve. The permittivity between two fields is the change in electric displacement over the change in field, each applied to the relaxed cell. An axis's soft mode is the lowest transverse vibration that gives at least a tenth of the ions' permittivity along it, or else the one that gives most. Where several give about a tenth, a slight change in the forces can change which that is. Even with no strain, a film's plane can split equal vibrations, and so their share. A negative frequency is an imaginary one. A polar distortion is one that allows a polarisation which the ions on their ideal sites wouldn't, and may be only a dopant's off-centring. Shifts are from the nearest ideal sites, less the anions' mean shift. Their polarisation has no part from the electrons, and includes that of the atoms that move around a dopant or vacancy, which isn't ferroelectricity. Space groups hold within 0.012 Å, and coordinations are Hoppe's effective ones. A cell's framework is the bonds of the cations on Ti's sites, up to 1.3 times each one's mean length. The cell counts as its phase while it keeps most of the ideal framework's bonds, gains few others, and keeps roughly its shape, so it may be tilted, distorted, or rebuilt around a dopant.", "known_errors": ["Against measurements, where the first method is judged by marks that were set beforehand. In these checks alone, a cell with any polar distortion counts as having a 1/ε of 0, since none of the measured crystals is ferroelectric.", "1/ε of titanates and KTaO₃ at room temperature, in r²SCAN+rVV10, PBEsol and the LDA: 5 values are off by a mean 46%, 61% and 32%, or with signs −43%, −61% and −12% (mark 20%). That misses. Scored again afterwards, with each polar cell's own permittivity: 5 values are off by a mean 36%, 42% and 32%, or with signs −33%, −41% and −12%.", "1/ε of rutile, titanates and BaZrO₃ under 50 K, in r²SCAN+rVV10, PBEsol and the LDA: 6 values are off by a mean 32%, 49% and 31%, or with signs −27%, −49% and −2.7% (mark 20%). That misses.", "1/ε between undoped oxides or their axes, in r²SCAN+rVV10, PBEsol and the LDA: 20 changes are off by 23%, 24% and 26% of their mean size (mark 50%); the sign is right in 20, 20 and 20 of 20 (mark 80%). That passes. Scored again afterwards, with each polar cell's own permittivity: 20 changes are off by 24%, 26% and 26% of their mean size; the sign is right in 20, 19 and 20 of 20.", "Whether a crystal, alloy or strained film is ferroelectric when cold, in r²SCAN+rVV10, PBEsol and the LDA: it's right in 17, 15 and 17 of 19 (mark 80%). That passes.", "Anatase's soft mode under strain, with no measurement on strained rutile, in r²SCAN+rVV10, PBEsol and the LDA: 3 changes are off by 113%, 121% and 62% of their mean size (mark 50%); the sign is right in 3, 3 and 3 of 3 (mark 100%). That misses.", "SrTiO₃'s permittivity between ±1 MV/cm at room temperature, from a fit that is probably extrapolated, and which of two directions in rutile a field lowers more, in r²SCAN+rVV10, PBEsol and the LDA: 1 value is off by 39%, 54% and 17%, or with signs 39%, 54% and 17% (mark 30%); the sign is right in 1, 1 and 1 of 1 (mark 100%). That misses.", "Undoped oxides' soft modes at room temperature, in r²SCAN+rVV10, PBEsol and the LDA: 11 values are off by a mean 17%, 27% and 15%, or with signs −14%, −27% and −9% (mark 15%). That misses.", "Lattice constants from rutile to RuO₂, IrO₂ and SnO₂, in r²SCAN+rVV10, PBEsol and the LDA: 6 changes are off by 10%, 17% and 16% of their mean size (mark 20%); the sign is right in 6, 6 and 6 of 6 (mark 100%). That passes.", "Undoped oxides' lattice constants at room temperature, in r²SCAN+rVV10, PBEsol and the LDA: 12 values are off by a mean 0.2%, 0.3% and 1.2%, or with signs −0.2%, −0.3% and −1.2% (mark 0.5%). That passes.", "Undoped oxides' optical permittivity, which for the first method is PBEsol's on its structure, in r²SCAN+rVV10, PBEsol and the LDA: 7 values are off by a mean 15%, 16% and 15%, or with signs 15%, 16% and 15% (mark 10%). That misses.", "Undoped oxides' gaps, mostly optical ones, in HSE06, the dielectric-dependent hybrid, r²SCAN+rVV10, PBEsol and the LDA: 18 values are off by a mean 8%, 6%, 29%, 42% and 40%, or with signs −2.6%, 3.0%, −29%, −42% and −40% (mark 10%); 11 changes are off by 38%, 20%, 38%, 48% and 43% of their mean size (mark 50%); the sign is right in 10, 11, 10, 9 and 10 of 11 (mark 80%). That passes.", "A ferroelectric cell's permittivity is that of one frozen domain. So a dopant or strain that makes it more polar can lower it here, and yet raise it at room temperature, by bringing the Curie point nearer. No such permittivity has a check against measurements.", "A finer k-mesh moved a soft mode's force constant by up to 0.1 eV/Å² in rutile, anatase and SrTiO₃, which is about 3% of a permittivity of 100, and 30% of one of 1,000. Equivalent axes can differ by as much. Four cases were repeated whole on finer meshes, which moved their gaps by under 1%.", "In the first 63 repeats in Quantum ESPRESSO, with other potentials, PBEsol's 1/ε differed by a median 3%. Soft crystals differed more: KTaO₃'s permittivity was about 330 here and 2,500 there, and BaO's 109 and 75.", "The learned potential slightly favours polar forms. Of the first 135 cells that were searched again from another seed, two ended lower, by 1 and 4 meV per formula unit. "], "static_permittivity_normal_to_the_film": {"r²SCAN+rVV10": 34.5, "PBEsol": 36.0, "LDA": 31.8}, "static_permittivity_along_a_b_c": {"r²SCAN+rVV10": [62.1, 62.1, 34.5], "PBEsol": [76.0, 76.0, 36.0], "LDA": [63.5, 63.5, 31.8]}, "mean_static_permittivity": {"r²SCAN+rVV10": 52.9, "PBEsol": 62.6, "LDA": 53.0}, "optical_permittivity_along_a_b_c": {"PBEsol on the r²SCAN+rVV10 structure": [5.6, 5.6, 5.2], "PBEsol": [5.59, 5.59, 5.21], "LDA": [5.61, 5.61, 5.23]}, "normal to the film": {"static_permittivity's_numerical_range": {"r²SCAN+rVV10": [34.0, 35.2], "PBEsol": [35.3, 36.6], "LDA": [31.4, 32.3]}, "permittivity_between_fields_of_±1_MV_per_cm": {"r²SCAN+rVV10": 34.6, "PBEsol": 36.0, "LDA": 31.8}, "polarisation_gained_in_each_field_uC_per_cm2": {"r²SCAN+rVV10": [2.98, 2.98], "PBEsol": [3.1, 3.1], "LDA": [2.73, 2.73]}, "energy_stored_in_each_field_J_per_cm3": {"r²SCAN+rVV10": [1.49, 1.49], "PBEsol": [1.55, 1.55], "LDA": [1.37, 1.37]}}, "soft_mode_along_a_b_c_per_cm": {"r²SCAN+rVV10": [169, 169, 202], "PBEsol": [120, 120, 199], "LDA": [165, 165, 214]}, "its_share_of_the_ions'_permittivity": {"r²SCAN+rVV10": [0.21, 0.21, 0.39], "PBEsol": [0.12, 0.12, 0.39], "LDA": [0.18, 0.18, 0.35]}, "the_cell's_lowest_and_highest_optical_vibration_per_cm": {"PBEsol": [87, 854]}, "gap_eV": {"r²SCAN+rVV10": 2.53, "PBEsol": 2.14, "LDA": 2.16, "HSE06": 3.65, "dielectric-dependent hybrid": 3.78}, "dielectric-dependent_hybrid's_share_of_exact_exchange": 0.183, "space_group": {"r²SCAN+rVV10": "Ccce", "PBEsol": "Ccce", "LDA": "Ccce"}, "a_b_c_A": {"r²SCAN+rVV10": [3.813, 3.813, 20.607], "PBEsol": [3.809, 3.809, 20.573], "LDA": [3.773, 3.773, 20.396]}, "angles_deg": {"r²SCAN+rVV10": [90.0, 90.0, 90.0], "PBEsol": [90.0, 90.0, 90.0], "LDA": [90.0, 90.0, 90.0]}, "volume_per_formula_unit_A3": {"r²SCAN+rVV10": 149.78, "PBEsol": 149.21, "LDA": 145.15}, "mean_polar_shift_of_Ti_along_a_b_c_A": {"r²SCAN+rVV10": [0.0, 0.0, 0.0], "PBEsol": [0.0, 0.0, 0.0], "LDA": [0.0, 0.0, 0.0]}, "mean_angle_at_the_anions_that_join_octahedra_deg": {"r²SCAN+rVV10": 174.3, "PBEsol": 171.8, "LDA": 170.6}, "as_a_film": {"normal_along_a_b_c": [0.0, 0.0, 1.0], "mean_stress_in_the_plane_GPa": {"r²SCAN+rVV10": -6.7, "PBEsol": -5.9, "LDA": -6.1}, "energy_over_the_stress-free_cell_meV_per_formula_unit": {"r²SCAN+rVV10": 130.8, "PBEsol": 120.1, "LDA": 123.6}}, "what_explains_them_in_r²SCAN+rVV10": {"by_element": {"Sr": {"mean_bond_A": 2.668, "shortest_bond_A": 2.493, "coordination": 9.7, "largest_shift_A": 0.04, "mean_PBEsol_born_charge_along_a_b_c_e": [2.45, 2.45, 2.68]}, "Ti": {"mean_bond_A": 1.933, "shortest_bond_A": 1.91, "coordination": 5.9, "largest_shift_A": 0.03, "mean_PBEsol_born_charge_along_a_b_c_e": [7.29, 7.29, 5.58]}, "O": {"largest_shift_A": 0.12, "mean_PBEsol_born_charge_along_a_b_c_e": [-3.13, -3.13, -2.74]}}, "framework's_bonds": {"ideal": 24, "lost": 0, "new": 0}, "valence_edge": {"over_the_mean_potential_at_the_oxygen_cores_eV": 121.97, "elements'_shares": {"O": 0.97}}, "conduction_edge": {"over_the_mean_potential_at_the_oxygen_cores_eV": 124.5, "elements'_shares": {"Ti": 0.95}}}, "changes": {"from": "Ruddlesden–Popper Sr₃Ti₂O₇, as a (001) film at 0% biaxial strain", "1000 over the static permittivity normal to the film": {"r²SCAN+rVV10": -6.9, "PBEsol": -6.2, "LDA": -5.7, "methods_agree_on_the_sign": "yes"}, "1000 over the mean static permittivity": {"r²SCAN+rVV10": 9.0, "PBEsol": 8.8, "LDA": 7.8, "methods_agree_on_the_sign": "yes"}, "the permittivity between fields of ±1 MV/cm normal to the film": {"r²SCAN+rVV10": 6.7, "PBEsol": 6.5, "LDA": 4.8, "methods_agree_on_the_sign": "yes"}, "the gap, in eV": {"r²SCAN+rVV10": 0.18, "PBEsol": 0.22, "LDA": 0.25, "HSE06": 0.18, "dielectric-dependent hybrid": 0.17, "methods_agree_on_the_sign": "yes"}}, "r²SCAN+rVV10_structure": {"cell_A": [[3.813, 3.813, 0.0], [3.813, -3.813, 0.0], [-1.906, -1.906, -10.303]], "fractional_positions": {"Sr": "0.1857 0.5000 0.3714; 0.0000 0.5000 0.0000; 0.6857 0.0000 0.3714; 0.3143 0.0000 0.6286; 0.5000 0.0000 0.0000; 0.8143 0.5000 0.6286", "Ti": "0.4028 0.5000 0.8055; 0.0972 0.0000 0.1945; 0.9028 0.0000 0.8055; 0.5972 0.5000 0.1945", "O": "0.1388 0.2653 0.8081; 0.1694 0.7653 0.8081; 0.3066 0.5000 0.6133; 0.3612 0.2347 0.1919; 0.6388 0.2347 0.8081; 0.1934 0.0000 0.3867; 0.8066 0.0000 0.6133; 0.0000 0.0000 0.0000; 0.3306 0.7347 0.1919; 0.6694 0.7347 0.8081; 0.8306 0.7653 0.1919; 0.8612 0.2653 0.1919; 0.6934 0.5000 0.3867; 0.5000 0.5000 0.0000"}}, "run_times": ["a search with the learned potential PET-MAD, 2 runs (24 atoms): 75 to 85 s each on 16 vCPUs (AMD EPYC).", "PBEsol relaxation in VASP, 4 runs (24 atoms): 230 to 828 s each on 16 vCPUs (AMD EPYC).", "PBEsol forces on displaced atoms in VASP, 5 runs (24 atoms): 651 to 1,614 s each on 16 vCPUs (AMD EPYC, Intel Xeon).", "r²SCAN+rVV10 relaxation in VASP, 2 runs (24 atoms): 973 to 1,419 s each on 16 vCPUs (AMD EPYC, Intel Xeon).", "PBEsol permittivity and Born charges by perturbation theory in VASP, 3 runs (24 atoms): 1,212 to 2,142 s each on 16 vCPUs (AMD EPYC, Intel Xeon).", "r²SCAN+rVV10 forces on displaced atoms in VASP, 8 runs (24 atoms): 679 to 2,254 s each on 16 vCPUs (AMD EPYC, Intel Xeon).", "r²SCAN+rVV10 relaxation under constant forces in VASP, 2 runs (24 atoms): 1,104 to 1,529 s each on 16 vCPUs (AMD EPYC).", "r²SCAN+rVV10 levels on a fine mesh in VASP (24 atoms): 293 s on 16 vCPUs (AMD EPYC).", "PBEsol relaxation under constant forces in VASP (24 atoms): 359 s on 16 vCPUs (AMD EPYC).", "PBEsol levels on a fine mesh in VASP, 3 runs (24 atoms): 147 to 195 s each on 16 vCPUs (AMD EPYC).", "LDA relaxation in VASP, 3 runs (24 atoms): 263 to 1,267 s each on 16 vCPUs (AMD EPYC, Intel Xeon).", "LDA forces on displaced atoms in VASP, 4 runs (24 atoms): 220 to 796 s each on 16 vCPUs (AMD EPYC, Intel Xeon).", "LDA permittivity and Born charges by perturbation theory in VASP (24 atoms): 1,084 s on 16 vCPUs (AMD EPYC).", "LDA relaxation under constant forces in VASP (24 atoms): 256 s on 16 vCPUs (AMD EPYC).", "LDA levels on a fine mesh in VASP (24 atoms): 159 s on 16 vCPUs (AMD EPYC).", "HSE06 single point in VASP, 2 runs (24 atoms): 593 to 696 s each on 32 vCPUs (AMD EPYC).", "dielectric-dependent hybrid single point in VASP (24 atoms): 712 s on 32 vCPUs (AMD EPYC)."]}